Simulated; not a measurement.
{"formula": "EuRhSi3", "space_group": "I4mm", "property": "Bader charges", "method": {"name": "r²SCAN, with Bader's analysis of the density", "program": "our DFT code", "known_error": "In our tests on over 100 crystals, our DFT code's and VASP's mean charges of an element differed by 0.01 e in the median, and by about 0.3 e at most, in perchlorates, where our DFT code's match a calculation with all the electrons."}, "notes": ["Sites are numbered by element in the order of the structure's list, and are given only where an element's atoms differ by 0.05 e or more.", "A Bader charge is not an oxidation state: in a salt it's usually smaller, and in an alloy it also counts how the atoms share the space.", "Our own script averages the atoms' charges, and gives any maximum of the density on a bond between two like atoms of a non-metal or metalloid to those atoms.", "Electrons between the atoms, as in an electride, count as an atom's unless the density has a maximum there.", "The remaining notes are on the crystal's structure and ground state.", "r²SCAN puts Eu's filled 4f levels too high, which narrows the gap of a compound of divalent Eu or closes it, and its volume can be 5% too small. It also binds trivalent Eu too weakly, by about 0.6 eV for each Eu atom beyond its usual error, in our test against measurement.", "r²SCAN can choose the wrong magnetic order in a metal."], "structure": {"cell": {"a": 4.2, "c": 9.883}, "sites": [["Eu", "2a", 0, 0, 0], ["Rh", "2a", 0, 0, 0.347], ["Si", "2a", 0, 0, 0.5869], ["Si", "4b", 0, 0.5, 0.2382]], "relaxed_in": "r²SCAN", "starting_structure": "a calculated one from the Materials Project"}, "values": {"mean_charges_e": {"Eu": 1.37, "Rh": -1.53, "Si": 0.05}, "charges_of_unlike_sites_e": {"Si1": -0.33, "Si2": 0.24}, "mean_basin_volumes_Å3": {"Eu": 17.8, "Rh": 21.3, "Si": 16.0}}, "ground_state": {"method": "r²SCAN", "program": "our DFT code", "energy_above_hull_meV_per_atom": 0, "magnetic_order": "antiferromagnetic"}, "run_times": {"this_property": ["Our DFT code, r²SCAN single point with Bader charges (10 atoms, 486 k-points, spin-polarised): 99 s on 4 vCPUs (AMD EPYC)."]}}